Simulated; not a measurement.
{"series": "on α-cristobalite SiO₂(101) with 4.9 single silanols per nm²: a precursor of Si binds at O–H and loses OEt as EtOH", "what_changes": "the rest of the precursor", "about": "These values are gathered from the members' own records, and the series may have further members that aren't given here. A pair of members is compared in the methods that have both. The methods disagree on it if two put it in opposite orders, each by more than any stated margin, and it's otherwise too close to tell if one is within that margin. Signs are counted likewise. A percentage is null where the mean size is within the margin. Agreement between methods doesn't show that they're right.", "quantities": [{"quantity": "the barrier from the lowest earlier minimum on the surface to the saddle, in eV", "methods_and_checks": [{"for": ["Si(OEt)₄"], "about": "Plane-wave PAW DFT on slabs in the DFT code, with no zero-point terms. A learned potential proposed the structures, r²SCAN+rVV10 converged them, and any other method is a single point on those. This sort of step missed our check against measurements. Against 4 measured apparent activation energies, of silanes with silica's OH and of water with Al–CH₃, with zero-point terms added, r²SCAN+rVV10 was off by 0.27 eV on average (31% of their mean size), and too low in 2. On the same structures the error was 0.26 eV (30%) in HSE06-D3(BJ), 0.28 eV (33%) in rev-vdW-DF2, 0.48 eV (56%) in RPBE. Of 5 differences over 0.3 eV between those cases, r²SCAN+rVV10 had the right sign in 3, and was off by 0.45 eV (55%) on average. One reference was measured in supercritical CO₂, and one is our slope through two measured rates. No barrier of a metal precursor, or on a nitride, was checked. As a rough test of energies, one molecule's ligand exchanges in r²SCAN+rVV10 released this share of a whole cycle's measured heat, which includes the film's condensation: 72% for Al₂O₃. RPBE has no dispersion term, so can put a state that dispersion binds, as it does a large adsorbed molecule, far too high. The methods' agreement is therefore also counted without it."}, {"for": ["SiMe₃(OEt)"], "about": "Plane-wave PAW DFT on slabs in the DFT code, with no zero-point terms. A learned potential proposed the structures, r²SCAN+rVV10 converged them, and any other method is a single point on those. This sort of step missed our check against measurements. Against 4 measured apparent activation energies, of silanes with silica's OH and of water with Al–CH₃, with zero-point terms added, r²SCAN+rVV10 was off by 0.27 eV on average (31% of their mean size), and too low in 2. On the same structures the error was 0.26 eV (30%) in HSE06-D3(BJ), 0.28 eV (33%) in rev-vdW-DF2, 0.48 eV (56%) in RPBE. Of 5 differences over 0.3 eV between those cases, r²SCAN+rVV10 had the right sign in 3, and was off by 0.45 eV (55%) on average. One reference was measured in supercritical CO₂, and one is our slope through two measured rates. No barrier of a metal precursor, or on a nitride, was checked. As a rough test of energies, one molecule's ligand exchanges in r²SCAN+rVV10 released this share of a whole cycle's measured heat, which includes the film's condensation: 72% for Al₂O₃. RPBE has no dispersion term, so can put a state that dispersion binds, as it does a large adsorbed molecule, far too high. The methods' agreement is therefore also counted without it. A value “on a cluster” is a hybrid's on the slab, corrected to the named method on a cluster that is cut from it, and so isn't independent of that hybrid's."}], "members": [{"member": "Si(OEt)₄", "r²SCAN+rVV10": 1.29, "HSE06-D3(BJ)": 1.36, "rev-vdW-DF2": 1.25, "RPBE": 1.54, "ωB97M-V": 1.35}, {"member": "SiMe₃(OEt)", "r²SCAN+rVV10": 1.27, "CCSD(T) on a cluster": 1.3, "HSE06-D3(BJ)": 1.35, "rev-vdW-DF2": 1.27, "RPBE": 1.54, "ωB97M-V": 1.24}], "agreement": {"margin": 0.03, "all methods but RPBE and CCSD(T) on a cluster": {"on_each_member's_sign": {"agree": 2, "disagree": 0}, "on_each_pair's_order": {"agree": 0, "disagree": 0, "too_close_to_tell": 1}}, "all methods": {"on_each_member's_sign": {"agree": 2, "disagree": 0}, "on_each_pair's_order": {"agree": 0, "disagree": 0, "too_close_to_tell": 1}}, "HSE06-D3(BJ) against r²SCAN+rVV10": {"on_each_member's_sign": {"agree": 2, "disagree": 0}, "on_each_pair's_order": {"agree": 0, "disagree": 0, "too_close_to_tell": 1}, "mean_difference": 0.075, "mean_absolute_difference_as_percent_of_the_mean_size": 5.9, "mean_absolute_difference_in_changes_between_members_as_percent_of_their_mean_size": null}, "rev-vdW-DF2 against r²SCAN+rVV10": {"on_each_member's_sign": {"agree": 2, "disagree": 0}, "on_each_pair's_order": {"agree": 0, "disagree": 0, "too_close_to_tell": 1}, "mean_difference": -0.02, "mean_absolute_difference_as_percent_of_the_mean_size": 1.6, "mean_absolute_difference_in_changes_between_members_as_percent_of_their_mean_size": null}, "ωB97M-V against r²SCAN+rVV10": {"on_each_member's_sign": {"agree": 2, "disagree": 0}, "on_each_pair's_order": {"agree": 0, "disagree": 0, "too_close_to_tell": 1}, "mean_difference": 0.015, "mean_absolute_difference_as_percent_of_the_mean_size": 3.5, "mean_absolute_difference_in_changes_between_members_as_percent_of_their_mean_size": null}, "RPBE against r²SCAN+rVV10": {"on_each_member's_sign": {"agree": 2, "disagree": 0}, "on_each_pair's_order": {"agree": 0, "disagree": 0, "too_close_to_tell": 1}, "mean_difference": 0.26, "mean_absolute_difference_as_percent_of_the_mean_size": 20.3, "mean_absolute_difference_in_changes_between_members_as_percent_of_their_mean_size": null}}}, {"quantity": "the largest rise on the whole way from the reactants to the products, any desorption included, in eV", "methods_and_checks": [{"for": ["Si(OEt)₄"], "about": "Plane-wave PAW DFT on slabs in the DFT code, with no zero-point terms. A learned potential proposed the structures, r²SCAN+rVV10 converged them, and any other method is a single point on those. This sort of step missed our check against measurements. Against 4 measured apparent activation energies, of silanes with silica's OH and of water with Al–CH₃, with zero-point terms added, r²SCAN+rVV10 was off by 0.27 eV on average (31% of their mean size), and too low in 2. On the same structures the error was 0.26 eV (30%) in HSE06-D3(BJ), 0.28 eV (33%) in rev-vdW-DF2, 0.48 eV (56%) in RPBE. Of 5 differences over 0.3 eV between those cases, r²SCAN+rVV10 had the right sign in 3, and was off by 0.45 eV (55%) on average. One reference was measured in supercritical CO₂, and one is our slope through two measured rates. No barrier of a metal precursor, or on a nitride, was checked. As a rough test of energies, one molecule's ligand exchanges in r²SCAN+rVV10 released this share of a whole cycle's measured heat, which includes the film's condensation: 72% for Al₂O₃. RPBE has no dispersion term, so can put a state that dispersion binds, as it does a large adsorbed molecule, far too high. The methods' agreement is therefore also counted without it."}, {"for": ["SiMe₃(OEt)"], "about": "Plane-wave PAW DFT on slabs in the DFT code, with no zero-point terms. A learned potential proposed the structures, r²SCAN+rVV10 converged them, and any other method is a single point on those. This sort of step missed our check against measurements. Against 4 measured apparent activation energies, of silanes with silica's OH and of water with Al–CH₃, with zero-point terms added, r²SCAN+rVV10 was off by 0.27 eV on average (31% of their mean size), and too low in 2. On the same structures the error was 0.26 eV (30%) in HSE06-D3(BJ), 0.28 eV (33%) in rev-vdW-DF2, 0.48 eV (56%) in RPBE. Of 5 differences over 0.3 eV between those cases, r²SCAN+rVV10 had the right sign in 3, and was off by 0.45 eV (55%) on average. One reference was measured in supercritical CO₂, and one is our slope through two measured rates. No barrier of a metal precursor, or on a nitride, was checked. As a rough test of energies, one molecule's ligand exchanges in r²SCAN+rVV10 released this share of a whole cycle's measured heat, which includes the film's condensation: 72% for Al₂O₃. RPBE has no dispersion term, so can put a state that dispersion binds, as it does a large adsorbed molecule, far too high. The methods' agreement is therefore also counted without it. A value “on a cluster” is a hybrid's on the slab, corrected to the named method on a cluster that is cut from it, and so isn't independent of that hybrid's."}], "members": [{"member": "Si(OEt)₄", "r²SCAN+rVV10": 1.29, "HSE06-D3(BJ)": 1.36, "rev-vdW-DF2": 1.25, "RPBE": 1.54, "ωB97M-V": 1.35}, {"member": "SiMe₃(OEt)", "r²SCAN+rVV10": 1.27, "CCSD(T) on a cluster": 1.3, "HSE06-D3(BJ)": 1.35, "rev-vdW-DF2": 1.27, "RPBE": 1.58, "ωB97M-V": 1.24}], "agreement": {"margin": 0.03, "all methods but RPBE and CCSD(T) on a cluster": {"on_each_member's_sign": {"agree": 2, "disagree": 0}, "on_each_pair's_order": {"agree": 0, "disagree": 0, "too_close_to_tell": 1}}, "all methods": {"on_each_member's_sign": {"agree": 2, "disagree": 0}, "on_each_pair's_order": {"agree": 0, "disagree": 1}}, "HSE06-D3(BJ) against r²SCAN+rVV10": {"on_each_member's_sign": {"agree": 2, "disagree": 0}, "on_each_pair's_order": {"agree": 0, "disagree": 0, "too_close_to_tell": 1}, "mean_difference": 0.075, "mean_absolute_difference_as_percent_of_the_mean_size": 5.9, "mean_absolute_difference_in_changes_between_members_as_percent_of_their_mean_size": null}, "rev-vdW-DF2 against r²SCAN+rVV10": {"on_each_member's_sign": {"agree": 2, "disagree": 0}, "on_each_pair's_order": {"agree": 0, "disagree": 0, "too_close_to_tell": 1}, "mean_difference": -0.02, "mean_absolute_difference_as_percent_of_the_mean_size": 1.6, "mean_absolute_difference_in_changes_between_members_as_percent_of_their_mean_size": null}, "ωB97M-V against r²SCAN+rVV10": {"on_each_member's_sign": {"agree": 2, "disagree": 0}, "on_each_pair's_order": {"agree": 0, "disagree": 0, "too_close_to_tell": 1}, "mean_difference": 0.015, "mean_absolute_difference_as_percent_of_the_mean_size": 3.5, "mean_absolute_difference_in_changes_between_members_as_percent_of_their_mean_size": null}, "RPBE against r²SCAN+rVV10": {"on_each_member's_sign": {"agree": 2, "disagree": 0}, "on_each_pair's_order": {"agree": 0, "disagree": 0, "too_close_to_tell": 1}, "mean_difference": 0.28, "mean_absolute_difference_as_percent_of_the_mean_size": 21.9, "mean_absolute_difference_in_changes_between_members_as_percent_of_their_mean_size": null}}}, {"quantity": "the saddle's energy from the gas, in eV", "methods_and_checks": [{"for": ["Si(OEt)₄"], "about": "Plane-wave PAW DFT on slabs in the DFT code, with no zero-point terms. A learned potential proposed the structures, r²SCAN+rVV10 converged them, and any other method is a single point on those. This sort of step missed our check against measurements. Against 4 measured apparent activation energies, of silanes with silica's OH and of water with Al–CH₃, with zero-point terms added, r²SCAN+rVV10 was off by 0.27 eV on average (31% of their mean size), and too low in 2. On the same structures the error was 0.26 eV (30%) in HSE06-D3(BJ), 0.28 eV (33%) in rev-vdW-DF2, 0.48 eV (56%) in RPBE. Of 5 differences over 0.3 eV between those cases, r²SCAN+rVV10 had the right sign in 3, and was off by 0.45 eV (55%) on average. One reference was measured in supercritical CO₂, and one is our slope through two measured rates. No barrier of a metal precursor, or on a nitride, was checked. As a rough test of energies, one molecule's ligand exchanges in r²SCAN+rVV10 released this share of a whole cycle's measured heat, which includes the film's condensation: 72% for Al₂O₃. RPBE has no dispersion term, so can put a state that dispersion binds, as it does a large adsorbed molecule, far too high. The methods' agreement is therefore also counted without it."}, {"for": ["SiMe₃(OEt)"], "about": "Plane-wave PAW DFT on slabs in the DFT code, with no zero-point terms. A learned potential proposed the structures, r²SCAN+rVV10 converged them, and any other method is a single point on those. This sort of step missed our check against measurements. Against 4 measured apparent activation energies, of silanes with silica's OH and of water with Al–CH₃, with zero-point terms added, r²SCAN+rVV10 was off by 0.27 eV on average (31% of their mean size), and too low in 2. On the same structures the error was 0.26 eV (30%) in HSE06-D3(BJ), 0.28 eV (33%) in rev-vdW-DF2, 0.48 eV (56%) in RPBE. Of 5 differences over 0.3 eV between those cases, r²SCAN+rVV10 had the right sign in 3, and was off by 0.45 eV (55%) on average. One reference was measured in supercritical CO₂, and one is our slope through two measured rates. No barrier of a metal precursor, or on a nitride, was checked. As a rough test of energies, one molecule's ligand exchanges in r²SCAN+rVV10 released this share of a whole cycle's measured heat, which includes the film's condensation: 72% for Al₂O₃. RPBE has no dispersion term, so can put a state that dispersion binds, as it does a large adsorbed molecule, far too high. The methods' agreement is therefore also counted without it. A value “on a cluster” is a hybrid's on the slab, corrected to the named method on a cluster that is cut from it, and so isn't independent of that hybrid's."}], "members": [{"member": "Si(OEt)₄", "r²SCAN+rVV10": -0.02, "HSE06-D3(BJ)": 0.0, "rev-vdW-DF2": 0.06, "RPBE": 1.56, "ωB97M-V": 0.02}, {"member": "SiMe₃(OEt)", "r²SCAN+rVV10": 0.4, "CCSD(T) on a cluster": 0.42, "HSE06-D3(BJ)": 0.42, "rev-vdW-DF2": 0.45, "RPBE": 1.58, "ωB97M-V": 0.37}], "agreement": {"margin": 0.03, "all methods but RPBE and CCSD(T) on a cluster": {"on_each_member's_sign": {"agree": 1, "disagree": 0, "too_close_to_tell": 1}, "on_each_pair's_order": {"agree": 1, "disagree": 0}}, "all methods": {"on_each_member's_sign": {"agree": 1, "disagree": 0, "too_close_to_tell": 1}, "on_each_pair's_order": {"agree": 0, "disagree": 0, "too_close_to_tell": 1}}, "HSE06-D3(BJ) against r²SCAN+rVV10": {"on_each_member's_sign": {"agree": 1, "disagree": 0, "too_close_to_tell": 1}, "on_each_pair's_order": {"agree": 1, "disagree": 0}, "mean_difference": 0.02, "mean_absolute_difference_as_percent_of_the_mean_size": 9.5, "mean_absolute_difference_in_changes_between_members_as_percent_of_their_mean_size": 0.0}, "rev-vdW-DF2 against r²SCAN+rVV10": {"on_each_member's_sign": {"agree": 1, "disagree": 0, "too_close_to_tell": 1}, "on_each_pair's_order": {"agree": 1, "disagree": 0}, "mean_difference": 0.065, "mean_absolute_difference_as_percent_of_the_mean_size": 31.0, "mean_absolute_difference_in_changes_between_members_as_percent_of_their_mean_size": 7.1}, "ωB97M-V against r²SCAN+rVV10": {"on_each_member's_sign": {"agree": 1, "disagree": 0, "too_close_to_tell": 1}, "on_each_pair's_order": {"agree": 1, "disagree": 0}, "mean_difference": 0.005, "mean_absolute_difference_as_percent_of_the_mean_size": 16.7, "mean_absolute_difference_in_changes_between_members_as_percent_of_their_mean_size": 16.7}, "RPBE against r²SCAN+rVV10": {"on_each_member's_sign": {"agree": 1, "disagree": 0, "too_close_to_tell": 1}, "on_each_pair's_order": {"agree": 0, "disagree": 0, "too_close_to_tell": 1}, "mean_difference": 1.38, "mean_absolute_difference_as_percent_of_the_mean_size": 657.1, "mean_absolute_difference_in_changes_between_members_as_percent_of_their_mean_size": 95.2}}}, {"quantity": "the adsorption energy, in eV", "methods_and_checks": [{"for": ["Si(OEt)₄"], "about": "Plane-wave PAW DFT on slabs in the DFT code, with no zero-point terms. A learned potential proposed the structures, r²SCAN+rVV10 converged them, and any other method is a single point on those. This sort of step missed our check against measurements. Against 4 measured apparent activation energies, of silanes with silica's OH and of water with Al–CH₃, with zero-point terms added, r²SCAN+rVV10 was off by 0.27 eV on average (31% of their mean size), and too low in 2. On the same structures the error was 0.26 eV (30%) in HSE06-D3(BJ), 0.28 eV (33%) in rev-vdW-DF2, 0.48 eV (56%) in RPBE. Of 5 differences over 0.3 eV between those cases, r²SCAN+rVV10 had the right sign in 3, and was off by 0.45 eV (55%) on average. One reference was measured in supercritical CO₂, and one is our slope through two measured rates. No barrier of a metal precursor, or on a nitride, was checked. As a rough test of energies, one molecule's ligand exchanges in r²SCAN+rVV10 released this share of a whole cycle's measured heat, which includes the film's condensation: 72% for Al₂O₃. RPBE has no dispersion term, so can put a state that dispersion binds, as it does a large adsorbed molecule, far too high. The methods' agreement is therefore also counted without it."}, {"for": ["SiMe₃(OEt)"], "about": "Plane-wave PAW DFT on slabs in the DFT code, with no zero-point terms. A learned potential proposed the structures, r²SCAN+rVV10 converged them, and any other method is a single point on those. This sort of step missed our check against measurements. Against 4 measured apparent activation energies, of silanes with silica's OH and of water with Al–CH₃, with zero-point terms added, r²SCAN+rVV10 was off by 0.27 eV on average (31% of their mean size), and too low in 2. On the same structures the error was 0.26 eV (30%) in HSE06-D3(BJ), 0.28 eV (33%) in rev-vdW-DF2, 0.48 eV (56%) in RPBE. Of 5 differences over 0.3 eV between those cases, r²SCAN+rVV10 had the right sign in 3, and was off by 0.45 eV (55%) on average. One reference was measured in supercritical CO₂, and one is our slope through two measured rates. No barrier of a metal precursor, or on a nitride, was checked. As a rough test of energies, one molecule's ligand exchanges in r²SCAN+rVV10 released this share of a whole cycle's measured heat, which includes the film's condensation: 72% for Al₂O₃. RPBE has no dispersion term, so can put a state that dispersion binds, as it does a large adsorbed molecule, far too high. The methods' agreement is therefore also counted without it. A value “on a cluster” is a hybrid's on the slab, corrected to the named method on a cluster that is cut from it, and so isn't independent of that hybrid's."}], "members": [{"member": "Si(OEt)₄", "r²SCAN+rVV10": -1.31, "HSE06-D3(BJ)": -1.36, "rev-vdW-DF2": -1.2, "RPBE": 0.02, "ωB97M-V": -1.33}, {"member": "SiMe₃(OEt)", "r²SCAN+rVV10": -0.87, "CCSD(T) on a cluster": -0.88, "HSE06-D3(BJ)": -0.93, "rev-vdW-DF2": -0.82, "RPBE": 0.04, "ωB97M-V": -0.87}], "agreement": {"margin": 0.03, "all methods but RPBE and CCSD(T) on a cluster": {"on_each_member's_sign": {"agree": 2, "disagree": 0}, "on_each_pair's_order": {"agree": 1, "disagree": 0}}, "all methods": {"on_each_member's_sign": {"agree": 0, "disagree": 1, "too_close_to_tell": 1}, "on_each_pair's_order": {"agree": 0, "disagree": 0, "too_close_to_tell": 1}}, "HSE06-D3(BJ) against r²SCAN+rVV10": {"on_each_member's_sign": {"agree": 2, "disagree": 0}, "on_each_pair's_order": {"agree": 1, "disagree": 0}, "mean_difference": -0.055, "mean_absolute_difference_as_percent_of_the_mean_size": 5.0, "mean_absolute_difference_in_changes_between_members_as_percent_of_their_mean_size": 2.3}, "rev-vdW-DF2 against r²SCAN+rVV10": {"on_each_member's_sign": {"agree": 2, "disagree": 0}, "on_each_pair's_order": {"agree": 1, "disagree": 0}, "mean_difference": 0.08, "mean_absolute_difference_as_percent_of_the_mean_size": 7.3, "mean_absolute_difference_in_changes_between_members_as_percent_of_their_mean_size": 13.6}, "ωB97M-V against r²SCAN+rVV10": {"on_each_member's_sign": {"agree": 2, "disagree": 0}, "on_each_pair's_order": {"agree": 1, "disagree": 0}, "mean_difference": -0.01, "mean_absolute_difference_as_percent_of_the_mean_size": 0.9, "mean_absolute_difference_in_changes_between_members_as_percent_of_their_mean_size": 4.5}, "RPBE against r²SCAN+rVV10": {"on_each_member's_sign": {"agree": 0, "disagree": 1, "too_close_to_tell": 1}, "on_each_pair's_order": {"agree": 0, "disagree": 0, "too_close_to_tell": 1}, "mean_difference": 1.12, "mean_absolute_difference_as_percent_of_the_mean_size": 102.8, "mean_absolute_difference_in_changes_between_members_as_percent_of_their_mean_size": 95.5}}}, {"quantity": "the reaction energy, in eV", "methods_and_checks": [{"for": ["Si(OEt)₄"], "about": "Plane-wave PAW DFT on slabs in the DFT code, with no zero-point terms. A learned potential proposed the structures, r²SCAN+rVV10 converged them, and any other method is a single point on those. This sort of step missed our check against measurements. Against 4 measured apparent activation energies, of silanes with silica's OH and of water with Al–CH₃, with zero-point terms added, r²SCAN+rVV10 was off by 0.27 eV on average (31% of their mean size), and too low in 2. On the same structures the error was 0.26 eV (30%) in HSE06-D3(BJ), 0.28 eV (33%) in rev-vdW-DF2, 0.48 eV (56%) in RPBE. Of 5 differences over 0.3 eV between those cases, r²SCAN+rVV10 had the right sign in 3, and was off by 0.45 eV (55%) on average. One reference was measured in supercritical CO₂, and one is our slope through two measured rates. No barrier of a metal precursor, or on a nitride, was checked. As a rough test of energies, one molecule's ligand exchanges in r²SCAN+rVV10 released this share of a whole cycle's measured heat, which includes the film's condensation: 72% for Al₂O₃. RPBE has no dispersion term, so can put a state that dispersion binds, as it does a large adsorbed molecule, far too high. The methods' agreement is therefore also counted without it."}, {"for": ["SiMe₃(OEt)"], "about": "Plane-wave PAW DFT on slabs in the DFT code, with no zero-point terms. A learned potential proposed the structures, r²SCAN+rVV10 converged them, and any other method is a single point on those. This sort of step missed our check against measurements. Against 4 measured apparent activation energies, of silanes with silica's OH and of water with Al–CH₃, with zero-point terms added, r²SCAN+rVV10 was off by 0.27 eV on average (31% of their mean size), and too low in 2. On the same structures the error was 0.26 eV (30%) in HSE06-D3(BJ), 0.28 eV (33%) in rev-vdW-DF2, 0.48 eV (56%) in RPBE. Of 5 differences over 0.3 eV between those cases, r²SCAN+rVV10 had the right sign in 3, and was off by 0.45 eV (55%) on average. One reference was measured in supercritical CO₂, and one is our slope through two measured rates. No barrier of a metal precursor, or on a nitride, was checked. As a rough test of energies, one molecule's ligand exchanges in r²SCAN+rVV10 released this share of a whole cycle's measured heat, which includes the film's condensation: 72% for Al₂O₃. RPBE has no dispersion term, so can put a state that dispersion binds, as it does a large adsorbed molecule, far too high. The methods' agreement is therefore also counted without it. A value “on a cluster” is a hybrid's on the slab, corrected to the named method on a cluster that is cut from it, and so isn't independent of that hybrid's."}], "members": [{"member": "Si(OEt)₄", "note": "In RPBE another of its products lies lower.", "r²SCAN+rVV10": -1.06, "HSE06-D3(BJ)": -1.17, "rev-vdW-DF2": -0.97, "RPBE": -0.12, "ωB97M-V": -1.08}, {"member": "SiMe₃(OEt)", "r²SCAN+rVV10": -0.43, "CCSD(T) on a cluster": -0.47, "HSE06-D3(BJ)": -0.56, "rev-vdW-DF2": -0.39, "RPBE": -0.04, "ωB97M-V": -0.47}], "agreement": {"margin": 0.03, "all methods but RPBE and CCSD(T) on a cluster": {"on_each_member's_sign": {"agree": 2, "disagree": 0}, "on_each_pair's_order": {"agree": 1, "disagree": 0}}, "all methods": {"on_each_member's_sign": {"agree": 2, "disagree": 0}, "on_each_pair's_order": {"agree": 1, "disagree": 0}}, "HSE06-D3(BJ) against r²SCAN+rVV10": {"on_each_member's_sign": {"agree": 2, "disagree": 0}, "on_each_pair's_order": {"agree": 1, "disagree": 0}, "mean_difference": -0.12, "mean_absolute_difference_as_percent_of_the_mean_size": 16.1, "mean_absolute_difference_in_changes_between_members_as_percent_of_their_mean_size": 3.2}, "rev-vdW-DF2 against r²SCAN+rVV10": {"on_each_member's_sign": {"agree": 2, "disagree": 0}, "on_each_pair's_order": {"agree": 1, "disagree": 0}, "mean_difference": 0.065, "mean_absolute_difference_as_percent_of_the_mean_size": 8.7, "mean_absolute_difference_in_changes_between_members_as_percent_of_their_mean_size": 7.9}, "ωB97M-V against r²SCAN+rVV10": {"on_each_member's_sign": {"agree": 2, "disagree": 0}, "on_each_pair's_order": {"agree": 1, "disagree": 0}, "mean_difference": -0.03, "mean_absolute_difference_as_percent_of_the_mean_size": 4.0, "mean_absolute_difference_in_changes_between_members_as_percent_of_their_mean_size": 3.2}, "RPBE against r²SCAN+rVV10": {"on_each_member's_sign": {"agree": 2, "disagree": 0}, "on_each_pair's_order": {"agree": 1, "disagree": 0}, "mean_difference": 0.665, "mean_absolute_difference_as_percent_of_the_mean_size": 89.3, "mean_absolute_difference_in_changes_between_members_as_percent_of_their_mean_size": 87.3}}}]}